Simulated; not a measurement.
{"formula": "Rb3NaW2O8", "space_group": "P-3m1", "property": "lattice thermal conductivity", "of": {"temperature_K": 600}, "method": {"name": "the phonons' Boltzmann equation by relaxation times, with three-phonon and isotope scattering, and wave-like tunnelling between branches, on forces from r²SCAN", "program": "The DFT code and phono3py 4.13, with our own scripts for the force constants", "known_error": "In our tests near 300 K, some in PBEsol, crystals that were too anharmonic for this method or had imaginary modes came out at 0.3 to 4 times the measured value."}, "notes": ["The crystal is taken as perfectly ordered, and any mixing of its elements on one kind of site, as in a solid solution, would usually lower the conductivity, and greatly if their masses differ widely.", "An element's sites are numbered in the order in which the structure lists them.", "The values leave out spin–orbit coupling.", "The remaining notes are on the crystal's structure and ground state.", "In a wide-gap oxide of Ti, V, Nb, Ta, Mo or W, the gap in r²SCAN is typically 0 to 15% below the measured edge of absorption, by our tests."], "caution": "Some of these results are doubtful; see the notes after them.", "values": {"conductivity_W_per_m_K": null}, "structure": {"cell": {"a": 6.148, "c": 7.902}, "sites": [["Rb", "1a", 0, 0, 0], ["Rb", "2d", "1/3", "2/3", 0.3422], ["Na", "1b", 0, 0, 0.5], ["W", "2d", "1/3", "2/3", 0.7778], ["O", "2d", "1/3", "2/3", 0.0018], ["O", "6i", 0.1771, 0.8229, 0.6958]], "relaxed_in": "r²SCAN", "starting_structure": "a calculated one from the Materials Project"}, "ground_state": {"method": "r²SCAN", "program": "dft", "energy_above_hull_meV_per_atom": 1, "magnetic_order": "none"}, "notes_on_the_results": {"notes": ["The conductivity isn't settled, since the fitted force constants give imaginary phonons, among them one of 14i cm⁻¹ at A (in the Brillouin zone of P-3m1), moving the atoms mostly perpendicular to c, with 50% of its kinetic energy on O (30% on O2 and 20% on O1) and 46% on Rb (43% on Rb1), so the crystal may be unstable at 0 K in this method, though the error from the fit or the k-points can be as large in a soft mode.", "With the imaginary modes simply left out, phono3py gives 0.49 W/(m K) at 600 K, as a mean over directions, with principal values from 0.45 to 0.57. That is by relaxation times and tunnelling, and without four-phonon scattering. It may be far off, and counts as no value. In our test in DFT, five real crystals with modes of up to 110i cm⁻¹ came out at 0.3 to 1.9 times their measured conductivities.", "Its harmonic spectrum, by frozen waves, leaves it unsettled whether any mode is imaginary. The lowest came out at 13i cm⁻¹ at A."]}, "run_times": {"this_property": ["Drawing of randomly displaced supercells: 1 s on 4 vCPUs (Intel Xeon).", "r²SCAN single point, 38 runs: from 8 s (70 atoms, 4 k-points) to 17 s (70 atoms, 2×2×2 k-mesh) on 16 vCPUs (AMD EPYC), summing to 7.1 min.", "r²SCAN single point, 52 runs: from 13 s (42 atoms, 4 k-points) to 31 s (42 atoms, 2×2×2 k-mesh) on 4 vCPUs (AMD EPYC), summing to 19 min.", "r²SCAN DFPT permittivity and Born charges with their ground state (14 atoms, 36 k-points, further k-points of its own for the field's response): 11 s on 16 vCPUs (AMD EPYC).", "phono3py, harmonic phonons, after a fit of force constants to given forces (14 atoms, 567 q-points): 45 s on 16 vCPUs (AMD EPYC).", "phono3py, phonon Boltzmann transport by relaxation times with three-phonon scattering, after a fit of force constants to given forces (14 atoms, 567 q-points): 2.2 min on 16 vCPUs (AMD EPYC).", "Together these used 4.0 vCPU-hours."]}}